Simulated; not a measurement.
{"formula": "CaAg2TiS4", "space_group": "I-42m", "property": "large polarons", "method": {"name": "r²SCAN, by Fröhlich's model and Feynman's solution of it, from the band masses, the Born charges and the vibrations at Γ", "program": "dft", "known_error": "In our tests on six simple semiconductors and halides, the electrons' coupling lay within 20% of the value that follows from measurements in five (listed by Devreese, arXiv:cond-mat/0004497) and was half of it in CuCl (whose measured phonon we took from memory), and holes, edges of d or f bands and compounds of Pb, Bi or Po weren't tested."}, "notes": ["Masses are in electron masses, at the polar phonons' energy from each band edge, and α is the Fröhlich coupling. The model leaves out short-range forces, which can trap a carrier whatever its α.", "Here k is in the reciprocal vectors of the cell that is given.", "The remaining notes are on the crystal's structure and ground state.", "r²SCAN puts Cu's and Ag's filled d levels too high, so such a compound's gap is typically 0.6 to 1.1 eV too narrow, and can close."], "values": {"electron_frohlich_coupling": 1.16, "electron_polaron_binding_meV": 41, "electron_polaron_mass_m_e": 1.2, "hole_frohlich_coupling": 1.23, "hole_polaron_binding_meV": 43, "hole_polaron_mass_m_e": 1.3, "mean_longitudinal_polar_phonon_meV": 35}, "structure": {"cell": {"a": 6.052, "c": 10.598}, "sites": [["Ag", "4d", 0, 0.5, 0.25], ["Ca", "2a", 0, 0, 0], ["Ti", "2b", 0, 0, 0.5], ["S", "8i", 0.218, 0.218, 0.3775]], "relaxed_in": "r²SCAN", "starting_structure": "a calculated one from the Alexandria database"}, "ground_state": {"method": "r²SCAN", "program": "dft", "energy_above_hull_meV_per_atom": 69, "magnetic_order": "none"}, "notes_on_the_results": {"notes": ["ε∞ is 6.45 and ε₀ is 10.3, and 1/ε∞ − 1/ε₀, as a mean over directions, is 0.0577. The longitudinal polar modes that screen most lie between 15 and 56 meV. One mean stands for them only roughly.", "Electrons, at the zone-boundary point k = (0, 0, 1): the conductivity mass is 0.92, and α uses ⟨√m⟩² = 0.97. Summed over the polar modes, α is 1.16, and with a mean phonon of 35 meV the length √(ħ/2mω) is 10.6 Å. The polaron is bound by 41.4 meV, and its mass is 1.2.", "Holes, at the zone-boundary point k = (0.5, 0.5, 0): the conductivity mass is 1.1, and α uses ⟨√m⟩² = 1.1. Summed over the polar modes, α is 1.23, and with a mean phonon of 35 meV the length √(ħ/2mω) is 10.1 Å. The polaron is bound by 43.3 meV, and its mass is 1.3. Another valley at the zone-boundary point k = (0, 0, 1), 0.12 eV further from the gap, is left out."]}, "run_times": {"this_property": ["r²SCAN DFPT Γ-point phonons, permittivity and Born charges with their ground state (8 atoms, 75 k-points, further k-points of its own for the field's response): 30 s on 16 vCPUs (Intel Xeon).", "r²SCAN single point with band energies, 4 runs (8 atoms, 75 k-points): from 8 s (bands at 3 k-points) to 24 s (bands at 49 k-points) on 4 vCPUs (Intel Xeon), summing to 59 s.", "Together these used 12 vCPU-minutes."]}}